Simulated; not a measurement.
{"material": "amorphous SiO₂/largely crystalline HfO₂ with an oxide layer of 75% Ga and 25% La", "family": "dipole layers between amorphous silica and largely crystalline hafnia", "design": {"dopant": "Ga", "codopant": "La", "share": 25}, "added_cations_1e14_per_cm2": {"Ga": 5.44, "La": 1.81}, "method": "Learned potentials made this structure. NEP89 quenched the two films, and PET-MAD relaxed them, and then, with every mass set to 25 u, melted the middle of the stack at 5000 K, held it at 3200 K for 4.5 ps, cooled it to 1400 K in 9 ps and then to 100 K, and relaxed it. r²SCAN at 500 eV (PAW, Γ point, dipole correction) then relaxed it for up to 12 steps, towards 0.12 eV/Å. Atoms tagged 0 stayed where the potentials put them, and those tagged 2 moved as one body. The undoped stacks' and crystalline oxides' values were calculated beforehand in the DFT code, with the same PAW files. A threshold shift is the vacuum step of a blank, which is the same stack with a layer of HfO₂, less this stack's.", "check_against_measurements": "This method missed its check: for six elements, differences between mean shifts were 0.32 V off, where 0.25 was allowed and predicting no change gives 0.44. That supports a large change's direction, and not its size. The other quantities are unchecked. No measured shift was compared for Ga.", "limits": "There is no silicon channel, gate metal or fixed charge, and the layer was put at the interface by hand. The potentials have no explicit long-range electrostatics. PET-MAD's energies favour large dipoles more than r²SCAN's do, so it probably exaggerates differences between layers. The slab's free faces can set its gap. The melt's height is fixed by an assumed volume for each oxide, which the added thickness mostly repeats.", "note": "This is one small glass. Its step scatters from glass to glass by 0.6 to 1.2 V, depending on the layer, so only the mean of many is a prediction. A state's shares are as the DFT code divides it among the atoms, and another division would give other shares.", "zero_of_the_shifts": "The blank only adds HfO₂ to HfO₂, which should shift nothing, yet its vacuum step lies 0.26 ± 0.05 V from that of the stack with no layer, for an unknown cause. So the zero of these shifts is unsure by about that much, and those from the blank were mostly more negative than the measured ones. This layer's mean shift is negative from the blank and positive from the stack with no layer, so the calculation doesn't show which way it moves a threshold.", "threshold_shift_of_all_cells_V": {"mean": -0.151, "standard_error": 0.07, "cells": 128, "mean_from_the_stack_with_no_layer": 0.114}, "r2SCAN": {"vacuum_step_hafnia_less_silica_eV": -0.731, "slab_gap_eV": 3.736, "highest_filled_state_shares": {"O": 0.95, "Si": 0.0, "Hf": 0.04, "La": 0.0, "Ga": 0.0}, "lowest_empty_state_shares": {"O": 0.56, "Si": 0.08, "Hf": 0.06, "La": 0.01, "Ga": 0.29}, "threshold_shift_V": -0.235, "largest_force_left_eV_per_angstrom": 0.094, "dopants": {"Ga": {"effective_coordination_number": 3.89, "oxygen_bond_angstrom": 1.851, "share_of_its_oxygens_on_Si": 0.57, "share_of_its_oxygens_on_Hf": 0.61}, "La": {"effective_coordination_number": 5.51, "oxygen_bond_angstrom": 2.444, "share_of_its_oxygens_on_Si": 0.55, "share_of_its_oxygens_on_Hf": 0.55}}, "Si_O_Si_bridges": 38, "oxygens_on_one_Si": 20, "O_O_bonds": 0}, "HSE06_on_that_structure": {"vacuum_step_hafnia_less_silica_eV": -0.837, "slab_gap_eV": 4.876}, "structure_from_the_learned_potentials": {"cell_angstrom": [10.5, 10.5, 29.0], "elements": "O Si Si Si O O O Si O O O O O O O Si O O Si Si O O Si O O Si O O Si O Si O Si O Si O O O Si O O O O O Si Si O O O Si O O O O Si O O Si O O O O O Si O Si O Si Si Si O O O O Hf O O O Hf Hf O Hf O Hf Hf O O Hf O O O O Hf O O O O Hf Hf O O O Hf O O Hf O O O O Hf O Hf Hf O O Hf Hf Hf O O O O O O O O O Hf O O Hf Hf Hf Hf O O O O Hf O O O O O O La Ga O Ga Ga O O O Ga O O O La O Ga O Ga O", "tags": "00010101100101010011101101110001011110000001000010010101011110101100010112121211111222221212111212222222112122211212121121221211112122121122211111111111111111111111", "positions_angstrom": [[7.743, 0.365, 5.68], [9.655, 6.299, 8.299], [7.18, 1.645, 6.555], [8.366, 6.486, 11.1], [1.966, 5.513, 5.882], [2.348, 3.401, 9.755], [10.245, 7.582, 7.514], [0.495, 0.153, 11.995], [1.419, 1.275, 11.176], [6.762, 8.245, 5.486], [7.498, 1.3, 8.133], [7.86, 2.244, 11.029], [8.402, 5.485, 7.648], [4.202, 10.07, 11.424], [0.429, 5.288, 8.22], [1.226, 10.373, 14.906], [3.124, 0.401, 6.907], [3.268, 7.054, 7.644], [3.58, 8.572, 18.742], [4.333, 5.927, 14.089], [5.596, 4.245, 11.389], [9.973, 4.476, 5.929], [5.346, 5.844, 11.213], [4.816, 1.931, 15.606], [5.882, 6.712, 7.473], [8.503, 3.718, 14.142], [8.813, 7.364, 12.341], [7.426, 10.145, 10.181], [1.796, 0.036, 7.776], [5.55, 1.588, 6.356], [4.544, 6.226, 8.231], [1.206, 9.28, 11.558], [3.195, 3.532, 8.323], [9.153, 6.858, 9.723], [9.038, 3.364, 11.264], [9.382, 0.24, 11.769], [9.381, 3.261, 12.864], [1.057, 1.199, 8.671], [6.973, 10.341, 8.682], [4.412, 6.795, 5.346], [4.245, 4.676, 7.849], [9.366, 8.758, 5.494], [4.045, 2.17, 8.432], [4.481, 6.36, 12.515], [7.913, 9.271, 6.075], [8.308, 4.665, 6.251], [7.144, 5.593, 5.447], [2.264, 9.379, 8.822], [0.746, 0.548, 13.525], [2.872, 6.86, 6.067], [5.365, 10.351, 8.324], [4.552, 6.27, 9.851], [7.734, 9.245, 7.723], [4.467, 1.746, 12.968], [6.051, 6.814, 5.861], [10.265, 3.02, 10.275], [7.751, 3.126, 6.225], [7.87, 0.652, 11.363], [1.237, 8.777, 14.876], [5.088, 9.735, 14.014], [2.187, 9.293, 18.479], [1.903, 3.441, 7.311], [6.724, 6.689, 11.098], [0.908, 4.65, 6.788], [5.355, 6.839, 14.976], [5.036, 0.143, 12.698], [0.64, 10.018, 6.805], [0.274, 8.526, 6.314], [4.538, 0.976, 7.474], [1.163, 2.276, 9.901], [1.712, 7.989, 5.676], [0.203, 0.531, 16.007], [9.129, 6.258, 18.27], [2.284, 5.718, 21.832], [5.837, 3.486, 16.123], [10.258, 2.222, 21.626], [2.731, 0.407, 15.163], [2.285, 9.218, 21.835], [8.739, 5.701, 16.286], [1.855, 2.3, 19.195], [5.174, 5.776, 18.72], [7.215, 5.654, 19.037], [6.91, 9.511, 17.34], [3.751, 9.217, 23.233], [6.415, 0.474, 22.131], [7.53, 2.225, 21.833], [5.003, 5.723, 21.649], [6.415, 7.472, 22.131], [3.448, 1.394, 18.433], [5.046, 0.471, 23.605], [4.307, 4.668, 16.668], [7.861, 3.974, 23.65], [6.869, 9.364, 19.33], [3.526, 3.523, 19.796], [8.876, 4.196, 19.565], [7.528, 9.223, 21.836], [0.983, 0.636, 19.935], [3.751, 2.216, 23.233], [9.008, 2.222, 23.214], [10.3, 7.472, 23.58], [7.86, 0.475, 23.648], [10.256, 5.721, 21.626], [3.75, 5.717, 23.231], [5.002, 9.222, 21.65], [0.702, 7.404, 20.015], [0.096, 5.57, 19.441], [2.603, 7.466, 23.649], [8.142, 10.07, 15.0], [2.603, 3.967, 23.649], [5.046, 7.468, 23.606], [1.171, 0.467, 22.114], [4.828, 9.618, 18.889], [2.185, 4.805, 16.269], [1.171, 3.967, 22.111], [6.059, 2.215, 17.798], [2.602, 0.466, 23.654], [4.947, 2.12, 19.489], [9.008, 5.721, 23.213], [7.88, 2.629, 18.883], [1.045, 3.946, 20.092], [10.301, 3.969, 23.582], [10.37, 8.774, 17.4], [10.298, 0.472, 23.581], [5.046, 3.97, 23.607], [6.881, 7.446, 19.971], [5.004, 2.224, 21.65], [6.624, 0.838, 19.959], [0.402, 5.875, 16.145], [0.336, 9.268, 19.338], [3.99, 7.904, 17.252], [2.286, 2.216, 21.835], [3.543, 5.578, 19.753], [1.17, 7.468, 22.111], [9.007, 9.221, 23.213], [8.815, 10.005, 16.807], [7.53, 5.722, 21.834], [6.374, 3.773, 19.926], [2.103, 3.265, 15.026], [7.861, 7.472, 23.648], [6.415, 3.973, 22.132], [10.256, 9.222, 21.626], [2.041, 5.566, 18.338], [8.939, 1.525, 17.546], [8.839, 9.756, 19.094], [4.884, 4.343, 14.19], [6.94, 6.46, 17.1], [4.778, 10.203, 16.397], [10.31, 2.262, 16.457], [2.88, 5.981, 14.786], [5.101, 6.498, 16.861], [0.305, 7.715, 15.952], [8.041, 5.255, 14.398], [9.44, 3.53, 15.472], [6.659, 0.383, 12.409], [5.646, 3.253, 12.894], [8.504, 4.847, 11.093], [8.956, 7.578, 15.587], [7.543, 4.078, 17.322], [7.395, 8.242, 13.925], [1.059, 3.078, 17.503], [3.313, 2.052, 14.548], [7.051, 2.918, 14.189], [2.662, 9.686, 10.557], [3.496, 7.538, 19.961]]}, "structure_after_r2SCAN": {"cell_angstrom": [10.5, 10.5, 29.0], "elements": "O Si Si Si O O O Si O O O O O O O Si O O Si Si O O Si O O Si O O Si O Si O Si O Si O O O Si O O O O O Si Si O O O Si O O O O Si O O Si O O O O O Si O Si O Si Si Si O O O O Hf O O O Hf Hf O Hf O Hf Hf O O Hf O O O O Hf O O O O Hf Hf O O O Hf O O Hf O O O O Hf O Hf Hf O O Hf Hf Hf O O O O O O O O O Hf O O Hf Hf Hf Hf O O O O Hf O O O O O O La Ga O Ga Ga O O O Ga O O O La O Ga O Ga O", "tags": "00010101100101010011101101110001011110000001000010010101011110101100010112121211111222221212111212222222112122211212121121221211112122121122211111111111111111111111", "positions_angstrom": [[7.743, 0.365, 5.68], [9.655, 6.299, 8.299], [7.18, 1.645, 6.555], [8.405, 6.406, 11.099], [1.966, 5.513, 5.882], [2.356, 3.401, 9.754], [10.245, 7.582, 7.514], [0.584, 0.112, 11.962], [1.479, 1.278, 11.183], [6.762, 8.245, 5.486], [7.498, 1.3, 8.133], [7.867, 2.18, 11.093], [8.402, 5.485, 7.648], [4.31, 9.934, 11.433], [0.429, 5.288, 8.22], [1.382, 10.206, 14.81], [3.124, 0.401, 6.907], [3.268, 7.054, 7.644], [3.816, 8.334, 18.739], [4.491, 5.776, 14.072], [5.65, 4.164, 11.313], [9.973, 4.476, 5.929], [5.399, 5.767, 11.186], [4.948, 1.78, 15.567], [5.882, 6.712, 7.473], [8.646, 3.551, 14.117], [8.897, 7.241, 12.346], [7.466, 10.124, 10.156], [1.796, 0.036, 7.776], [5.55, 1.588, 6.356], [4.544, 6.226, 8.231], [1.306, 9.248, 11.53], [3.195, 3.532, 8.323], [9.169, 6.834, 9.727], [9.076, 3.297, 11.244], [9.482, 0.192, 11.678], [9.52, 3.189, 12.808], [1.057, 1.199, 8.671], [6.973, 10.341, 8.682], [4.412, 6.795, 5.346], [4.245, 4.676, 7.849], [9.366, 8.758, 5.494], [4.045, 2.17, 8.432], [4.561, 6.248, 12.507], [7.913, 9.271, 6.075], [8.308, 4.665, 6.251], [7.144, 5.593, 5.447], [2.264, 9.379, 8.822], [0.78, 0.452, 13.509], [2.872, 6.86, 6.067], [5.365, 10.351, 8.324], [4.586, 6.257, 9.848], [7.734, 9.245, 7.723], [4.636, 1.613, 12.915], [6.051, 6.814, 5.861], [10.257, 2.954, 10.211], [7.751, 3.126, 6.225], [7.95, 0.571, 11.367], [1.362, 8.612, 14.733], [5.24, 9.599, 14.026], [2.432, 9.061, 18.439], [1.903, 3.441, 7.311], [6.773, 6.622, 11.09], [0.908, 4.65, 6.788], [5.543, 6.657, 14.947], [5.168, -0.003, 12.705], [0.64, 10.018, 6.805], [0.274, 8.526, 6.314], [4.538, 0.976, 7.474], [1.188, 2.258, 9.905], [1.712, 7.989, 5.676], [0.461, 0.328, 16.013], [9.337, 6.017, 18.246], [2.534, 5.454, 21.771], [6.022, 3.3, 16.057], [10.507, 1.958, 21.564], [2.901, 0.227, 14.982], [2.535, 8.954, 21.774], [8.923, 5.529, 16.264], [2.077, 2.056, 19.12], [5.397, 5.506, 18.683], [7.425, 5.409, 19.01], [7.104, 9.357, 17.258], [4.0, 8.953, 23.171], [6.665, 0.21, 22.069], [7.78, 1.961, 21.772], [5.252, 5.459, 21.587], [6.665, 7.208, 22.07], [3.667, 1.173, 18.311], [5.295, 0.207, 23.544], [4.503, 4.486, 16.6], [8.111, 3.71, 23.588], [7.108, 9.128, 19.24], [3.763, 3.251, 19.727], [9.122, 3.924, 19.494], [7.777, 8.96, 21.774], [1.226, 0.39, 19.865], [4.0, 1.952, 23.171], [9.257, 1.958, 23.152], [10.55, 7.208, 23.519], [8.109, 0.211, 23.587], [10.506, 5.457, 21.564], [3.999, 5.453, 23.169], [5.252, 8.958, 21.588], [0.935, 7.143, 19.947], [0.331, 5.309, 19.374], [2.852, 7.202, 23.587], [8.425, 9.924, 14.925], [2.852, 3.703, 23.587], [5.296, 7.204, 23.544], [1.421, 0.203, 22.052], [5.039, 9.417, 18.895], [2.37, 4.625, 16.238], [1.42, 3.703, 22.049], [6.25, 1.99, 17.721], [2.852, 0.203, 23.592], [5.177, 1.85, 19.42], [9.257, 5.457, 23.152], [8.095, 2.395, 18.798], [1.311, 3.704, 20.036], [10.551, 3.705, 23.52], [10.626, 8.556, 17.324], [10.548, 0.208, 23.52], [5.296, 3.707, 23.545], [7.1, 7.215, 19.914], [5.253, 1.96, 21.588], [6.88, 0.598, 19.882], [0.586, 5.682, 16.102], [0.577, 9.01, 19.271], [4.234, 7.689, 17.254], [2.535, 1.952, 21.773], [3.776, 5.312, 19.723], [1.42, 7.204, 22.049], [9.256, 8.958, 23.152], [9.044, 9.784, 16.739], [7.779, 5.458, 21.772], [6.604, 3.508, 19.871], [2.25, 3.081, 15.003], [8.11, 7.208, 23.586], [6.665, 3.709, 22.07], [10.506, 8.958, 21.564], [2.281, 5.328, 18.29], [9.146, 1.313, 17.459], [9.071, 9.504, 19.013], [5.046, 4.193, 14.121], [7.159, 6.3, 17.097], [4.868, 10.072, 16.439], [10.525, 2.065, 16.374], [3.044, 5.831, 14.774], [5.331, 6.296, 16.834], [0.503, 7.518, 15.843], [8.156, 5.068, 14.411], [9.598, 3.315, 15.421], [6.797, 0.201, 12.432], [5.803, 3.138, 12.8], [8.54, 4.775, 11.061], [9.131, 7.408, 15.571], [7.717, 3.886, 17.28], [7.52, 8.13, 13.941], [1.23, 2.893, 17.468], [3.474, 1.907, 14.475], [7.196, 2.744, 14.111], [2.768, 9.602, 10.544], [3.723, 7.274, 19.932]]}, "run_times": ["melt and quench of 2 cells with the learned potential PET-MAD, 64 runs (164 atoms): 2,254 to 5,695 s each on 4 vCPUs (AMD EPYC, Intel Xeon).", "r²SCAN relaxation, 128 runs (164 atoms): 129 to 1,368 s each on 16 vCPUs (AMD EPYC, Intel Xeon).", "HSE06 single point, 4 runs (164 atoms): 398 to 776 s each on 16 vCPUs (AMD EPYC)."]}